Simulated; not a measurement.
{"formula": "BaCaZn2", "space_group": "Amm2", "property": "electric field gradients and quadrupole couplings", "method": {"name": "r²SCAN", "program": "dft", "known_error": "In our tests on 74 crystals, none a known magnet or with a U, 83 quadrupole couplings lay typically 10% from the measured ones, but small ones can be far off, and in four salts with nearly degenerate d orbitals Fe's Mössbauer splittings were mostly 1.6 to 3 times too large."}, "notes": ["The gradients are for atoms at rest. Vzz is the tensor's principal value of largest size. A coupling is the size of eQVzz/h, for the isotope's tabulated quadrupole moment Q (Stone, IAEA, INDC(NDS)-0833, 2021). A site's number counts its element's sites in the structure's order.", "The gradients are those of the magnetic state, whose order, uneven filling of the orbitals or slight distortion can give a site a gradient or an asymmetry that the structure's symmetry forbids. Where it makes a site's atoms differ, the largest is given. An NQR line leaves out the hyperfine field of that order, which would split it."], "caution": "Some of these results are doubtful; see the notes after them.", "structure": {"cell": {"a": 4.599, "b": 4.642, "c": 11.74}, "sites": [["Ba", "2a", 0, 0, 0], ["Ca", "2b", 0.5, 0, 0.2837], ["Zn", "2a", 0, 0, 0.7098], ["Zn", "2b", 0.5, 0, 0.6116]], "relaxed_in": "r²SCAN", "starting_structure": "a calculated one from the Alexandria database"}, "values": {"sites": {"Ba": {"Vzz_1e21_V_per_m2": -2.73, "asymmetry": 0.37, "isotope": "137Ba", "quadrupole_coupling_size_MHz": 15.6, "highest_NQR_line_MHz": 7.97}, "Ca": {"Vzz_1e21_V_per_m2": 1.62, "asymmetry": 0.71, "isotope": "43Ca", "quadrupole_coupling_size_MHz": 1.59, "highest_NQR_line_MHz": 0.323}, "Zn1": {"Vzz_1e21_V_per_m2": -6.99, "asymmetry": 0.26, "Vzz_axis": "along a", "isotope": "67Zn", "quadrupole_coupling_size_MHz": 20.6, "highest_NQR_line_MHz": 6.11}, "Zn2": {"Vzz_1e21_V_per_m2": -4.4, "asymmetry": 0.93, "Vzz_axis": "along a", "isotope": "67Zn", "quadrupole_coupling_size_MHz": 13.0, "highest_NQR_line_MHz": 3.47}}}, "ground_state": {"method": "r²SCAN", "program": "dft", "energy_above_hull_meV_per_atom": 54, "magnetic_order": "ferromagnetic", "kind_of_order_is_decided_in_this_method": false}, "notes_on_the_results": {"notes": ["At Ba and Ca, a coarser mesh of k-points may change the gradient by up to a quarter, or by 0.04 × 10²¹ V/m² where it is small.", "Where the asymmetry is near 1, Vzz's sign and axis say little.", "The remaining notes are on the crystal's structure and ground state.", "The magnetic order is undecided, since no order with opposed spins was tried. DFT often gives a metal weak moments that the real one lacks, so this one's may not be real."]}, "run_times": {"this_property": ["r²SCAN single point with electric field gradients, 2 runs (4 atoms, spin-polarised): 87 s (3,240 k-points) and 3.7 min (8,320 k-points) on 16 vCPUs (Intel Xeon)."]}}